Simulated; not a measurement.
{"formula": "FePd6Cu", "space_group": "P4/mmm", "property": "relaxed structure and formation energy", "method": {"name": "r²SCAN", "program": "dft", "known_error": "On magnetic metals in our tests, it missed measured formation enthalpies by 0.08 eV per atom and volumes by 2% on average. Its competing phases and elements may have used any of our builds. Put on one zero, their energies agreed within 0.13 meV per atom in nine of ten, but about one magnetic run in fifty ended in another state."}, "notes": ["A learned potential took the relaxation's first steps, and DFT finished it. No distortion of lower symmetry was looked for, except any that an order of spins or orbitals brings, so the crystal may be unstable against one.", "The hull is built from a list of measured and predicted phases of these elements, in the same method. Most of those were relaxed by a learned potential and then loosely by DFT, which in a few left the potential's cell as it was.", "In our tests the cohesive energies of 22 transition metals missed by 0.4 eV per atom on average, and a compound carries its elements' errors in proportion.", "The states at the Fermi level are averaged over about 0.1 eV.", "A label such as Pd1 counts that element's sites, in the structure's order.", "The formation energy is relative to ferromagnetic bcc Fe, fcc Pd (ferromagnetic in r²SCAN, unlike the real metal; the moments lower that metal by about 10 meV per Pd atom) and fcc Cu.", "Our list of phases has no other structure of this formula, so none was compared.", "r²SCAN puts the magnetic metals Cr, Fe and Co too low in energy beside many of their compounds, so one that has been made can seem unstable, most of all where that element is among its competing phases. In our tests, the formation energies of CoSb, Co₂P, Zr₂Co, HfCo₂, FeGe, FeSi and Cr₃Si lay about 0.1 to 0.2 eV per atom above measured ones, but those of Pt's alloys with Cr or Fe (CrPt₃, FePt, FePt₃ and Fe₃Pt) lay about as far below.", "r²SCAN can give a metal moments that are too large, or that the real one lacks, and can choose the wrong order."], "values": {"formation_energy_eV_per_atom": -0.11, "energy_above_hull_meV_per_atom": 25, "cohesive_energy_eV_per_atom": 4.25, "band_gap_eV": 0.0, "states_at_fermi_level_per_eV_per_atom": 0.85, "unenhanced_sommerfeld_coefficient_mJ_per_K2_per_mol_of_atoms": 2.01, "density_g_per_cm3": 11.03, "volume_Å3_per_atom": 14.27, "magnetic_order": "ferromagnetic", "kind_of_order_is_decided_in_this_method": true, "net_moment_μB_per_formula_unit": 5.19, "dimensions_of_bonding": 3, "is_polar": false, "nearest_neighbours_Å": {"Fe–Pd": 2.71, "Pd–Pd": 2.71, "Pd–Cu": 2.73}, "neighbours": {"Fe": "12 Pd (8 at 2.71 and 4 at 2.73 Å) [cuboctahedron]", "Pd1": "8 Pd at 2.71 Å and 4 Fe at 2.73 Å [cuboctahedron]", "Pd2": "4 Cu at 2.73 Å and 8 Pd at 2.73 Å [cuboctahedron]", "Pd3": "2 Fe at 2.71 Å, 8 Pd (2 at 2.71 and 6 at 2.73 Å) and 2 Cu at 2.73 Å [cuboctahedron]", "Cu": "12 Pd at 2.73 Å [cuboctahedron]"}, "shortest_distances_of_other_pairs_Å": {"Fe–Cu": 3.84, "Fe–Fe": 3.86, "Cu–Cu": 3.86}, "lowest_mixture_of_other_formulas": [{"formula": "FePd6Cu2", "space_group": "Fmmm", "share_of_atoms": 0.562, "formation_energy_eV_per_atom": -0.145, "structure_is_by_analogy": true}, {"formula": "FePd5", "space_group": "Cmmm", "share_of_atoms": 0.25, "formation_energy_eV_per_atom": -0.135, "structure_is_from": "Alexandria"}, {"formula": "FePd8", "space_group": "I4/mmm", "share_of_atoms": 0.188, "formation_energy_eV_per_atom": -0.104, "structure_is_from": "OQMD"}], "energy_above_that_mixture_meV_per_atom": 25}, "structure": {"cell": {"a": 3.857, "c": 7.673}, "sites": [["Fe", "1a", 0, 0, 0], ["Pd", "1c", 0.5, 0.5, 0], ["Pd", "1d", 0.5, 0.5, 0.5], ["Pd", "4i", 0, 0.5, 0.2479], ["Cu", "1b", 0, 0, 0.5]], "relaxed_in": "r²SCAN", "before_relaxation": {"source": "a calculated one from the Alexandria database", "space_group": "P4/mmm", "cell": {"a": 3.899, "c": 7.746}, "sites": [["Fe", "1a", 0, 0, 0], ["Pd", "1c", 0.5, 0.5, 0], ["Pd", "1d", 0.5, 0.5, 0.5], ["Pd", "4i", 0, 0.5, 0.2477], ["Cu", "1b", 0, 0, 0.5]]}}, "run_times": {"relaxation_and_ground_state": ["The learned potential PET-OMat, first guess at the structure, which DFT may not use (8 atoms): 13 s on 4 vCPUs (AMD EPYC).", "r²SCAN single point, 12 runs: from 11 s (8 atoms, 72 k-points, spin-polarised) to 35 s (16 atoms, 192 k-points, spin-polarised, light settings) on 4 vCPUs (AMD EPYC), summing to 4.6 min.", "r²SCAN single point, 5 runs (spin-polarised): from 14 s (16 atoms, 192 k-points, light settings) to 56 s (32 atoms, 196 k-points) on 16 vCPUs (AMD EPYC), summing to 2.3 min.", "r²SCAN relaxation, 4 runs (spin-polarised): from 15 s (8 atoms, 384 k-points, 6 steps) to 73 s (32 atoms, 98 k-points, 4 steps) on 16 vCPUs (AMD EPYC), summing to 2.1 min.", "r²SCAN single point with band energies (8 atoms, 784 k-points, bands at 175 k-points, spin-polarised): 18 s on 16 vCPUs (AMD EPYC).", "Together these used 94 vCPU-minutes."]}}